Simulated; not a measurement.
{"formula": "LaInO3", "space_group": "Pnma", "property": "relaxed structure and ground state", "method": {"name": "r²SCAN", "program": "ABINIT 10.8.3", "in_general": "The crystal is relaxed with density functional theory in ABINIT, a plane-wave PAW code, using r²SCAN, a meta-GGA functional, with spin. DFT starts from a learned potential's guess (PET-MAD or PET-OMat) where that lies near the starting structure, and from the starting structure too where the guess goes far. A few collinear magnetic orders are tried wherever a moment survives, and the relaxation keeps the starting symmetry unless such an order lowers it. All this is at 0 K, for perfectly ordered crystals, without zero-point energy, spin–orbit coupling, a Hubbard U or long-range dispersion forces. ABINIT's PAW files are the JTH set, which was made with PBE.", "caveats": ["With this program's PAW files, the formation energies of some oxides, nitrides and fluorides lay 0.04 to 0.07 eV per atom from another program's in tests."]}, "structure": {"cell": {"a": 5.956, "b": 8.255, "c": 5.742}, "sites": [["La", "4c", 0.0534, 0.25, 0.4846], ["In", "4a", 0, 0, 0], ["O", "4c", 0.4561, 0.25, 0.6114], ["O", "8d", 0.1988, 0.559, 0.6966]], "relaxed_in": "r²SCAN", "starting_structure": "a measured one from the Crystallography Open Database", "before_relaxation": {"space_group": "Pnma", "cell": {"a": 5.94, "b": 8.216, "c": 5.723}, "sites": [["La", "4c", 0.0551, 0.25, 0.4831], ["In", "4a", 0, 0, 0], ["O", "4c", 0.471, 0.25, 0.615], ["O", "8d", 0.209, 0.5623, 0.692]]}}, "values": {"volume_Å3_per_atom": 14.11, "density_g_per_cm3": 7.1, "formation_energy_eV_per_atom": -2.779, "band_gap_eV": 3.44, "least_direct_gap_eV": 3.44, "magnetic_order": "none"}, "measured": ["Measured at 295 K: a = 5.940 Å, b = 8.216 Å and c = 5.723 Å (Park et al., Acta Crystallographica C, 2003; COD 2013696). The relaxed volume is 1.1% larger. In the measured cell, the relaxed fractional coordinates put every atom within 0.10 Å of its measured place."], "notes_on_the_results": {"notes": ["Relaxed LaInO₃: space group Pnma, 20 atoms in the primitive cell, 14.11 Å³ per atom, 7.10 g/cm³", "Neighbours: La has 8 O at 2.39 to 2.96 Å [1 more O at 3.47 Å]. In has 6 O (2 at 2.16, 2 at 2.17 and 2 at 2.18 Å) [InO₆ octahedron]. O1 has 2 In at 2.18 Å and 2 La at 2.39 and 2.51 Å. O2 has 2 In at 2.16 and 2.17 Å (145° apart) and 3 La (1 at 2.41, 1 at 2.72 and 1 at 2.96 Å). The shortest La–In distance is 3.37 Å.", "Formation energy: −2.779 eV per atom, from double hcp La (space group P6_3/mmc), fcc In (space group Fm-3m) and O₂ molecules.", "Magnetism: no moments survive from a start with parallel spins.", "Band gap (r²SCAN): 3.44 eV, direct, at Γ."]}, "run_times": {"this_calculation": ["ABINIT, r²SCAN single point, 2 runs (20 atoms): 4.6 min (24 k-points, spin-polarised, light settings) and 5.0 min (72 k-points) on 16 vCPUs (Intel Xeon).", "The learned potential PET-OMat, finite-difference Hessian to precondition DFT's relaxation (20 atoms): 11 s on 4 vCPUs (AMD EPYC).", "ABINIT, r²SCAN relaxation (20 atoms, 24 k-points, 2 steps): 4.5 min on 16 vCPUs (Intel Xeon).", "ABINIT, r²SCAN single point with band energies (20 atoms, 36 k-points, bands at 76 k-points): 9.4 min on 16 vCPUs (Intel Xeon).", "Together these used 6.3 vCPU-hours."]}}